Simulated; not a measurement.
{"formula": "Ti2NbGa4", "space_group": "I4/mmm", "property": "Bader charges", "method": {"name": "r²SCAN, with Bader's analysis of the density", "program": "our DFT code", "known_error": "In our tests on over 100 crystals, our DFT code's and VASP's mean charges of an element differed by 0.01 e in the median, and by about 0.3 e at most, in perchlorates, where our DFT code's match a calculation with all the electrons."}, "notes": ["A Bader charge is not an oxidation state: in a salt it's usually smaller, and in an alloy it also counts how the atoms share the space.", "Our own script averages the atoms' charges, and gives any maximum of the density on a bond between two like atoms of a non-metal or metalloid to those atoms.", "Electrons between the atoms, as in an electride, count as an atom's unless the density has a maximum there."], "values": {"mean_charges_e": {"Ti": 1.09, "Nb": 0.85, "Ga": -0.76}, "mean_basin_volumes_Å3": {"Ti": 11.0, "Nb": 17.7, "Ga": 17.8}}, "structure": {"cell": {"a": 6.413, "c": 5.388}, "sites": [["Ti", "4d", 0, 0.5, 0.25], ["Nb", "2a", 0, 0, 0], ["Ga", "8h", 0.3036, 0.3036, 0]], "relaxed_in": "r²SCAN", "starting_structure": "a calculated one from the Alexandria database"}, "ground_state": {"method": "r²SCAN", "program": "our DFT code", "energy_above_hull_meV_per_atom": 51, "magnetic_order": "none"}, "repeats": [{"of": "Bader's analysis", "report": ["The program critic2 divided VASP's r²SCAN density of our DFT code's structure among the atoms by Bader's method.", "Bader charges, in e, as each element's mean: Ti +1.05, Nb +0.85 and Ga −0.74."]}], "run_times": {"this_property": ["Our DFT code, r²SCAN single point with Bader charges (7 atoms, 768 k-points): 20 s on 4 vCPUs (Intel Xeon)."]}}